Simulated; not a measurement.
{"formula": "BaGaSi", "space_group": "P6_3/mmc", "property": "relaxed structure and formation energy", "method": {"name": "r²SCAN", "program": "dft", "known_error": "On alloys and other crystals with few anions or none in our tests, it missed measured formation enthalpies by 0.05 eV per atom and volumes by 1.5% on average. Its competing phases and elements may have used any of our builds. Put on one zero, their energies agreed within 0.13 meV per atom in nine of ten, but about one magnetic run in fifty ended in another state."}, "notes": ["A learned potential took the relaxation's first steps, and DFT finished it. No distortion of lower symmetry was looked for, except any that an order of spins or orbitals brings, so the crystal may be unstable against one.", "The hull is built from a list of measured and predicted phases of these elements, in the same method. Most of those were relaxed by a learned potential and then loosely by DFT, which in a few left the potential's cell as it was.", "The states at the Fermi level are averaged over about 0.1 eV.", "A label such as Ba1 counts that element's sites, in the structure's order.", "The formation energy is relative to bcc Ba, α-Ga and diamond Si."], "caution": "Some of these results are doubtful; see the notes after them.", "structure": {"cell": {"a": 4.232, "c": 20.665}, "sites": [["Ba", "2a", 0, 0, 0], ["Ba", "2b", 0, 0, 0.25], ["Ga", "4f", "1/3", "2/3", 0.1252], ["Si", "4f", "1/3", "2/3", 0.6248]], "relaxed_in": "r²SCAN", "before_relaxation": {"source": "a calculated one from the Open Quantum Materials Database", "space_group": "P6_3/mmc", "cell": {"a": 4.264, "c": 20.627}, "sites": [["Ba", "2a", 0, 0, 0], ["Ba", "2b", 0, 0, 0.25], ["Ga", "4f", "1/3", "2/3", 0.1283], ["Si", "4f", "1/3", "2/3", 0.622]]}}, "values": {"formation_energy_eV_per_atom": -0.556, "energy_above_hull_meV_per_atom": 0, "cohesive_energy_eV_per_atom": 3.74, "band_gap_eV": 0.0, "states_at_fermi_level_per_eV_per_atom": 0.4, "unenhanced_sommerfeld_coefficient_mJ_per_K2_per_mol_of_atoms": 0.95, "density_g_per_cm3": 4.87, "volume_Å3_per_atom": 26.71, "magnetic_order": "none", "dimensions_of_bonding": 3, "is_polar": false, "nearest_neighbours_Å": {"Ga–Si": 2.44, "Ba–Ga": 3.55, "Ba–Si": 3.55}, "neighbours": {"Ba1": "6 Si at 3.55 Å, 6 Ga at 3.56 Å and 6 Ba at 4.23 Å", "Ba2": "6 Ga at 3.55 Å, 6 Si at 3.56 Å and 6 Ba at 4.23 Å", "Ga": "3 Si at 2.44 Å and 6 Ba (3 at 3.55 and 3 at 3.56 Å)", "Si": "3 Ga at 2.44 Å and 6 Ba (3 at 3.55 and 3 at 3.56 Å)"}, "lowest_mixture_of_other_formulas": [{"formula": "Ba4Ga5Si3", "space_group": "Fmm2", "share_of_atoms": 0.8, "formation_energy_eV_per_atom": -0.572, "structure_is_from": "our own calculations"}, {"formula": "BaSi2", "space_group": "Pnma", "share_of_atoms": 0.2, "formation_energy_eV_per_atom": -0.456, "structure_is_from": "the Materials Project"}], "energy_above_that_mixture_meV_per_atom": -7}, "notes_on_the_results": {"notes": ["Another structure of this formula, one from the Materials Project in space group P-6m2, lies 1 meV per atom above the crystal, which counts as a tie, and has nearly the same volume.", "No lower state came from starting with parallel or opposed spins."]}, "run_times": {"relaxation_and_ground_state": ["The learned potential PET-MAD, first guess at the structure, which DFT may not use (12 atoms): 16 s on 4 vCPUs (AMD EPYC).", "r²SCAN single point, 8 runs (12 atoms): from 11 s (200 k-points, light settings) to 25 s (162 k-points, spin-polarised, light settings) on 4 vCPUs (AMD EPYC), summing to 2.3 min.", "r²SCAN single point, 2 runs (24 atoms, 100 k-points, spin-polarised, light settings): 19 to 27 s each on 16 vCPUs (AMD EPYC).", "r²SCAN relaxation (12 atoms, 162 k-points, 6 steps): 10 s on 16 vCPUs (AMD EPYC).", "r²SCAN single point with band energies (12 atoms, 162 k-points, bands at 96 k-points): 18 s on 16 vCPUs (AMD EPYC).", "Together these used 30 vCPU-minutes."]}}